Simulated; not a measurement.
{"formula": "SrCaY2Se4", "space_group": "P2/m", "property": "band gap", "method": {"name": "HSE06, without phonons or spin–orbit coupling", "program": "dft", "known_error": "In our tests HSE06 closed several narrow gaps, of up to 0.3 eV, and an optical one of 0.75 eV. A zero can also be false where the real crystal has a lower symmetry."}, "notes": ["The calculation keeps the crystal's symmetry, so it could miss a gap that needs orbitals or charges to order, or atoms to pair."], "structure": {"cell": {"a": 7.159, "b": 4.131, "c": 7.292, "beta": 109.16}, "sites": [["Sr", "1a", 0, 0, 0], ["Ca", "1e", 0.5, 0.5, 0], ["Y", "1f", 0, 0.5, 0.5], ["Y", "1g", 0.5, 0, 0.5], ["Se", "2m", 0.2528, 0, 0.7413], ["Se", "2n", 0.2601, 0.5, 0.2633]], "relaxed_in": "r²SCAN+rVV10", "starting_structure": "a calculated one from the Alexandria database"}, "values": {"band_gap_eV": 0.0}, "ground_state": {"method": "r²SCAN+rVV10", "program": "dft", "energy_above_hull_meV_per_atom": 28, "band_gap_eV": 0.0, "magnetic_order": "none"}, "run_times": {"this_property": ["HSE06 single point with band energies (8 atoms, 80 k-points, bands at 9 k-points): 26 s on 16 vCPUs (AMD EPYC)."]}}